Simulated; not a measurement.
{"material": "In₀.₃₇₅Al₀.₆₂₅N/In₀.₂₅Al₀.₇₅N on ZnO(0001)", "family": "junctions of wurtzite nitrides and oxides", "design": {"substrate": "ZnO", "face": "0001", "first": "In0.375Al0.625N", "second": "In0.25Al0.75N"}, "junction": "In₀.₃₇₅Al₀.₆₂₅N/In₀.₂₅Al₀.₇₅N on ZnO(0001)", "substrate": "ZnO", "face": "0001", "method": "VASP 6.6.1, with our DFT code for larger cells. Each layer is strained to the substrate's lattice and relaxed in r²SCAN+rVV10. Its band edges are HSE06's, plus the shift that spin–orbit coupling gives the valence edge in r²SCAN. A superlattice of the two, relaxed in r²SCAN, lines them up. An alloy's conduction edge is the centre of its lowest unfolded valley. For both layers, our DFT code then relaxed the small cell and several random ones of 256 atoms in r²SCAN+rVV10, under the same strain, and calculated their levels in HSE06. The random cells' mean edges take the place of the small cell's. They are lined up with that cell by the mean potential at their atoms. The two programs' energies are matched at the small cell's highest filled and lowest empty levels, and our DFT code's unfolded weights are scaled to match VASP's in the small cell. The superlattice, the spin–orbit shift and the structures that are shown are the small cell's.", "check_against_measurements": {"summary": "Against ten measured wurtzite junctions, all with GaN or ZnO as one side, changes in the barrier for holes were worse than predicting none. That comes from ScAlN on GaN, which missed a second-hand value (Jin et al., 2020, as quoted by Lonergan et al., 2026) by 0.79 eV. Our DFT code gives the same barrier within 0.01, and the cause is unchecked. Scandium was left out of these rules after that was seen. The other nine missed by 0.07 on average, where their measured barriers average only 0.11 and none is over 0.25, so they miss the bar too. Of four barriers for electrons, two came out at about half the measured value, and one at over twice it. Larger barriers are unchecked, and the gaps weren't scored.", "properties": {"barrier for electrons": {"bar": "missed, with only four measured junctions against the six needed, which were 0.18 eV off on barriers that average 0.33", "least_change_taken_as_resolved": "0.35 eV"}, "barrier for holes": {"bar": "missed, with an error in a change of 0.25 eV, or 0.09 without one junction with scandium, where predicting no change has 0.17 and the bar is half of that", "least_change_taken_as_resolved": "0.35 eV"}}, "failed": {"barrier for holes, counting one junction with scandium, which was then left out of the family": "an error in a change of 0.25 eV, against a bar of 0.09 and 0.17 for predicting no change"}}, "limits": "The atoms are at rest and the interfaces abrupt. Each layer is taken as coherent and uniform, whether or not it could be grown so. This method's gaps are mostly too small, by up to about 0.3 eV in cubic III–V compounds, 0.5 in cubic II–VI ones and 0.9 in ZnO, so it can close a narrow gap that is really open. On this polar face the layers' polarisation gives them fields. The barriers are the steps at the interfaces, without those. In both layers, the small cell lines indium up in a chain, which tends to lift and split its top valence levels. That is why the edges are from larger cells. The splitting and the structures that are shown, the superlattice's too, have the chain, and aren't the random alloy's. The random cells' standard errors are only from the scatter between them, and their edges aren't known to have converged with their size. In both layers, the highest level of some random cells is a tail state with little of Γ's weight, and their band itself lies lower. The line-up is the mean over two cuts of the alloy's cell, of which the first is shown. The check against measurements was made without the larger cells, so it doesn't test that step.", "definition": "A barrier is the step in energy that a carrier meets in passing from the first layer into the second, as the mean of the superlattice's two interfaces. For electrons it is the second layer's conduction edge less the first's, and for holes the first layer's valence edge less the second's.", "barriers_eV": {"HSE06": {"electrons": 0.457, "holes": 0.181}, "HSE06 with spin–orbit coupling": {"electrons": 0.457, "holes": 0.181}}, "alignment_as_calculated": "of type I, with both carriers in the first layer, though its smaller barrier is near enough to zero for the method's error to change the type", "fields_along_0001_in_the_superlattices_layers_MV_per_cm": [-3.5, 1.1], "first_layer": {"material": "In0.375Al0.625N", "cell": "one special quasirandom structure of 32 atoms, and 12 random cells of 256 for its edges", "unstrained_a_by_Vegards_law_A": 3.267, "mean_strain_in_plane_percent": -1.19, "strain_along_growth_axis_percent": 1.2, "mean_tensile_stress_in_plane_GPa": -3.9, "mean_bond_lengths_A": {"Al–N": 1.914, "In–N": 2.109}, "band_gap_eV": {"HSE06": 2.889, "HSE06 with spin–orbit coupling": 2.892}, "standard_errors_of_the_random_cells_mean_eV": {"valence_edge": 0.025, "conduction_edge": 0.006, "gap": 0.029}, "small_cells_HSE06_valleys_above_its_own_conduction_edge_eV": {"Γ": [0.0], "U": [2.19, 2.17, 2.18], "K": [2.74], "M": [3.01, 3.0, 3.11]}, "small_cells_r2SCAN_splitting_of_top_two_valence_bands_by_strain_and_its_low_symmetry_eV": 0.026, "small_cells_own_highest_level_above_the_valence_edge_eV": 0.113, "structure_before_relaxing": {"cell_A": [[6.456, 0.0, 0.0], [-3.228, 5.591, 0.0], [0.0, 0.0, 10.574]], "symbols": ["In", "N", "Al", "N", "Al", "N", "In", "N", "Al", "N", "In", "N", "Al", "N", "Al", "N", "Al", "N", "Al", "N", "Al", "N", "In", "N", "Al", "N", "Al", "N", "In", "N", "In", "N"], "positions_A": [[0.0, 1.864, 1.322], [0.0, 1.864, 3.304], [1.614, 0.932, 3.965], [1.614, 0.932, 0.661], [0.0, 1.864, 6.609], [0.0, 1.864, 8.591], [1.614, 0.932, 9.252], [1.614, 0.932, 5.948], [-1.614, 4.659, 1.322], [-1.614, 4.659, 3.304], [0.0, 3.727, 3.965], [0.0, 3.727, 0.661], [-1.614, 4.659, 6.609], [-1.614, 4.659, 8.591], [0.0, 3.727, 9.252], [0.0, 3.727, 5.948], [3.228, 1.864, 1.322], [3.228, 1.864, 3.304], [4.842, 0.932, 3.965], [4.842, 0.932, 0.661], [3.228, 1.864, 6.609], [3.228, 1.864, 8.591], [4.842, 0.932, 9.252], [4.842, 0.932, 5.948], [1.614, 4.659, 1.322], [1.614, 4.659, 3.304], [3.228, 3.727, 3.965], [3.228, 3.727, 0.661], [1.614, 4.659, 6.609], [1.614, 4.659, 8.591], [3.228, 3.727, 9.252], [3.228, 3.727, 5.948]]}, "structure_after_relaxing": {"cell_A": [[6.456, 0.0, 0.0], [-3.228, 5.591, 0.0], [0.0, 0.0, 10.624]], "symbols": ["In", "N", "Al", "N", "Al", "N", "In", "N", "Al", "N", "In", "N", "Al", "N", "Al", "N", "Al", "N", "Al", "N", "Al", "N", "In", "N", "Al", "N", "Al", "N", "In", "N", "In", "N"], "positions_A": [[0.009, 1.874, 1.38], [0.013, 1.71, 3.485], [1.61, 0.905, 4.025], [1.759, 0.868, 0.772], [-0.014, 1.864, 6.58], [-0.011, 2.01, 8.507], [1.638, 0.934, 9.243], [1.613, 0.908, 5.959], [-1.61, 4.678, 1.377], [-1.727, 4.748, 3.264], [-0.014, 3.747, 3.997], [-0.026, 3.874, 0.621], [-1.614, 4.633, 6.585], [-1.511, 4.576, 8.482], [-0.032, 3.736, 9.261], [-0.114, 3.657, 6.081], [3.214, 1.845, 1.476], [3.216, 1.85, 3.393], [4.847, 0.927, 3.986], [4.69, 0.876, 0.834], [3.248, 1.876, 6.461], [3.229, 1.895, 8.316], [4.805, 0.971, 9.322], [4.855, 1.051, 5.882], [1.589, 4.669, 1.376], [1.728, 4.732, 3.289], [3.247, 3.743, 3.916], [3.225, 3.708, 0.918], [1.653, 4.649, 6.627], [1.502, 4.58, 8.731], [3.26, 3.692, 9.383], [3.369, 3.673, 5.823]]}}, "second_layer": {"material": "In0.25Al0.75N", "cell": "one special quasirandom structure of 32 atoms, and 6 random cells of 256 for its edges", "unstrained_a_by_Vegards_law_A": 3.212, "mean_strain_in_plane_percent": 0.5, "strain_along_growth_axis_percent": 0.06, "mean_tensile_stress_in_plane_GPa": 2.6, "mean_bond_lengths_A": {"Al–N": 1.919, "In–N": 2.112}, "band_gap_eV": {"HSE06": 3.527, "HSE06 with spin–orbit coupling": 3.53}, "standard_errors_of_the_random_cells_mean_eV": {"valence_edge": 0.017, "conduction_edge": 0.006, "gap": 0.022}, "small_cells_HSE06_valleys_above_its_own_conduction_edge_eV": {"Γ": [0.0], "U": [1.91, 1.9, 1.9], "K": [2.44], "M": [2.68, 2.65, 2.67]}, "small_cells_r2SCAN_splitting_of_top_two_valence_bands_by_strain_and_its_low_symmetry_eV": 0.097, "small_cells_own_highest_level_above_the_valence_edge_eV": 0.056, "structure_before_relaxing": {"cell_A": [[6.456, 0.0, 0.0], [-3.228, 5.591, 0.0], [0.0, 0.0, 10.281]], "symbols": ["In", "N", "Al", "N", "Al", "N", "Al", "N", "Al", "N", "In", "N", "Al", "N", "Al", "N", "Al", "N", "Al", "N", "In", "N", "Al", "N", "Al", "N", "Al", "N", "In", "N", "Al", "N"], "positions_A": [[0.0, 1.864, 1.285], [0.0, 1.864, 3.213], [1.614, 0.932, 3.855], [1.614, 0.932, 0.643], [0.0, 1.864, 6.426], [0.0, 1.864, 8.354], [1.614, 0.932, 8.996], [1.614, 0.932, 5.783], [-1.614, 4.659, 1.285], [-1.614, 4.659, 3.213], [0.0, 3.727, 3.855], [0.0, 3.727, 0.643], [-1.614, 4.659, 6.426], [-1.614, 4.659, 8.354], [0.0, 3.727, 8.996], [0.0, 3.727, 5.783], [3.228, 1.864, 1.285], [3.228, 1.864, 3.213], [4.842, 0.932, 3.855], [4.842, 0.932, 0.643], [3.228, 1.864, 6.426], [3.228, 1.864, 8.354], [4.842, 0.932, 8.996], [4.842, 0.932, 5.783], [1.614, 4.659, 1.285], [1.614, 4.659, 3.213], [3.228, 3.727, 3.855], [3.228, 3.727, 0.643], [1.614, 4.659, 6.426], [1.614, 4.659, 8.354], [3.228, 3.727, 8.996], [3.228, 3.727, 5.783]]}, "structure_after_relaxing": {"cell_A": [[6.456, 0.0, 0.0], [-3.228, 5.591, 0.0], [0.0, 0.0, 10.318]], "symbols": ["In", "N", "Al", "N", "Al", "N", "Al", "N", "Al", "N", "In", "N", "Al", "N", "Al", "N", "Al", "N", "Al", "N", "In", "N", "Al", "N", "Al", "N", "Al", "N", "In", "N", "Al", "N"], "positions_A": [[0.014, 1.859, 1.231], [0.016, 1.732, 3.33], [1.596, 0.903, 3.854], [1.746, 0.857, 0.578], [-0.006, 1.828, 6.473], [-0.012, 1.838, 8.443], [1.621, 0.91, 9.022], [1.498, 0.845, 5.789], [-1.617, 4.683, 1.228], [-1.722, 4.752, 3.111], [-0.02, 3.754, 3.88], [-0.017, 3.877, 0.602], [-1.639, 4.657, 6.472], [-1.653, 4.654, 8.408], [-0.027, 3.739, 9.014], [-0.121, 3.651, 6.02], [3.218, 1.842, 1.268], [3.216, 1.853, 3.224], [4.86, 0.926, 3.805], [4.709, 0.874, 0.634], [3.236, 1.882, 6.42], [3.226, 1.876, 8.565], [4.819, 0.927, 9.083], [4.978, 0.999, 5.685], [1.607, 4.676, 1.223], [1.723, 4.732, 3.138], [3.247, 3.758, 3.733], [3.233, 3.719, 0.699], [1.671, 4.662, 6.485], [1.627, 4.653, 8.618], [3.234, 3.723, 9.115], [3.387, 3.815, 5.619]]}}, "superlattice_before_relaxing": {"cell_A": [[6.456, 0.0, 0.0], [-3.228, 5.591, 0.0], [0.0, 0.0, 31.412]], "symbols": ["In", "N", "Al", "N", "Al", "N", "In", "N", "Al", "N", "In", "N", "Al", "N", "Al", "N", "Al", "N", "Al", "N", "Al", "N", "In", "N", "Al", "N", "Al", "N", "In", "N", "In", "N", "In", "N", "Al", "N", "Al", "N", "In", "N", "Al", "N", "Al", "N", "Al", "N", "Al", "N", "In", "N", "Al", "N", "Al", "N", "Al", "N", "Al", "N", "In", "N", "Al", "N", "Al", "N", "Al", "N", "Al", "N", "In", "N", "Al", "N", "Al", "N", "Al", "N", "In", "N", "Al", "N", "In", "N", "Al", "N", "Al", "N", "In", "N", "Al", "N", "Al", "N", "Al", "N", "Al", "N"], "positions_A": [[0.009, 1.874, 1.38], [0.013, 1.71, 3.485], [1.61, 0.905, 4.025], [1.759, 0.868, 0.772], [-0.014, 1.864, 6.58], [-0.011, 2.01, 8.507], [1.638, 0.934, 9.243], [1.613, 0.908, 5.959], [-1.61, 4.678, 1.377], [-1.727, 4.748, 3.264], [-0.014, 3.747, 3.997], [-0.026, 3.874, 0.621], [-1.614, 4.633, 6.585], [-1.511, 4.576, 8.482], [-0.032, 3.736, 9.261], [-0.114, 3.657, 6.081], [3.214, 1.845, 1.476], [3.216, 1.85, 3.393], [4.847, 0.927, 3.986], [4.69, 0.876, 0.834], [3.248, 1.876, 6.461], [3.229, 1.895, 8.316], [4.805, 0.971, 9.322], [4.855, 1.051, 5.882], [1.589, 4.669, 1.376], [1.728, 4.732, 3.289], [3.247, 3.743, 3.916], [3.225, 3.708, 0.918], [1.653, 4.649, 6.627], [1.502, 4.58, 8.731], [3.26, 3.692, 9.383], [3.369, 3.673, 5.823], [0.009, 1.874, 12.004], [0.013, 1.71, 14.109], [1.61, 0.905, 14.649], [1.759, 0.868, 11.395], [-1.61, 4.678, 12.001], [-1.727, 4.748, 13.887], [-0.014, 3.747, 14.621], [-0.026, 3.874, 11.245], [3.214, 1.845, 12.1], [3.216, 1.85, 14.017], [4.847, 0.927, 14.61], [4.69, 0.876, 11.458], [1.589, 4.669, 11.999], [1.728, 4.732, 13.913], [3.247, 3.743, 14.539], [3.225, 3.708, 11.542], [0.014, 1.859, 17.167], [0.016, 1.732, 19.265], [1.596, 0.903, 19.79], [1.746, 0.857, 16.514], [-0.006, 1.828, 22.408], [-0.012, 1.838, 24.379], [1.621, 0.91, 24.957], [1.498, 0.845, 21.724], [-1.617, 4.683, 17.164], [-1.722, 4.752, 19.047], [-0.02, 3.754, 19.815], [-0.017, 3.877, 16.538], [-1.639, 4.657, 22.408], [-1.653, 4.654, 24.343], [-0.027, 3.739, 24.949], [-0.121, 3.651, 21.955], [3.218, 1.842, 17.204], [3.216, 1.853, 19.16], [4.86, 0.926, 19.741], [4.709, 0.874, 16.57], [3.236, 1.882, 22.355], [3.226, 1.876, 24.5], [4.819, 0.927, 25.019], [4.978, 0.999, 21.62], [1.607, 4.676, 17.159], [1.723, 4.732, 19.073], [3.247, 3.758, 19.668], [3.233, 3.719, 16.634], [1.671, 4.662, 22.42], [1.627, 4.653, 24.553], [3.234, 3.723, 25.05], [3.387, 3.815, 21.554], [0.014, 1.859, 27.485], [0.016, 1.732, 29.583], [1.596, 0.903, 30.108], [1.746, 0.857, 26.832], [-1.617, 4.683, 27.482], [-1.722, 4.752, 29.365], [-0.02, 3.754, 30.133], [-0.017, 3.877, 26.856], [3.218, 1.842, 27.522], [3.216, 1.853, 29.478], [4.86, 0.926, 30.059], [4.709, 0.874, 26.887], [1.607, 4.676, 27.477], [1.723, 4.732, 29.391], [3.247, 3.758, 29.986], [3.233, 3.719, 26.952]]}, "superlattice_after_relaxing": {"cell_A": [[6.456, 0.0, 0.0], [-3.228, 5.591, 0.0], [0.0, 0.0, 31.412]], "symbols": ["In", "N", "Al", "N", "Al", "N", "In", "N", "Al", "N", "In", "N", "Al", "N", "Al", "N", "Al", "N", "Al", "N", "Al", "N", "In", "N", "Al", "N", "Al", "N", "In", "N", "In", "N", "In", "N", "Al", "N", "Al", "N", "In", "N", "Al", "N", "Al", "N", "Al", "N", "Al", "N", "In", "N", "Al", "N", "Al", "N", "Al", "N", "Al", "N", "In", "N", "Al", "N", "Al", "N", "Al", "N", "Al", "N", "In", "N", "Al", "N", "Al", "N", "Al", "N", "In", "N", "Al", "N", "In", "N", "Al", "N", "Al", "N", "In", "N", "Al", "N", "Al", "N", "Al", "N", "Al", "N"], "positions_A": [[0.012, 1.782, 1.302], [0.02, 1.713, 3.424], [1.618, 0.921, 3.959], [1.78, 0.834, 0.626], [-0.009, 1.88, 6.513], [-0.006, 2.02, 8.457], [1.631, 0.94, 9.219], [1.622, 0.921, 5.904], [-1.633, 4.682, 1.342], [-1.754, 4.766, 3.224], [-0.004, 3.763, 3.875], [0.01, 3.866, 0.929], [-1.605, 4.642, 6.522], [-1.505, 4.588, 8.434], [-0.032, 3.742, 9.216], [-0.113, 3.667, 5.993], [3.233, 1.838, 1.314], [3.233, 1.863, 3.279], [4.859, 0.946, 3.937], [4.693, 0.832, 0.635], [3.248, 1.879, 6.429], [3.226, 1.894, 8.29], [4.815, 0.979, 9.282], [4.852, 1.065, 5.837], [1.651, 4.679, 1.36], [1.774, 4.758, 3.261], [3.259, 3.743, 3.883], [3.233, 3.716, 0.674], [1.645, 4.656, 6.565], [1.5, 4.59, 8.686], [3.262, 3.704, 9.328], [3.371, 3.671, 5.79], [-0.008, 1.884, 12.023], [-0.01, 1.72, 14.169], [1.637, 0.903, 14.593], [1.74, 0.873, 11.395], [-1.624, 4.672, 11.979], [-1.745, 4.729, 13.883], [-0.01, 3.783, 14.646], [-0.036, 3.873, 11.222], [3.211, 1.861, 12.061], [3.214, 1.87, 13.979], [4.799, 0.899, 14.592], [4.687, 0.883, 11.432], [1.584, 4.669, 11.957], [1.72, 4.725, 13.871], [3.215, 3.743, 14.556], [3.218, 3.715, 11.496], [0.003, 1.793, 17.152], [0.013, 1.728, 19.267], [1.591, 0.91, 19.809], [1.766, 0.834, 16.478], [-0.008, 1.835, 22.438], [-0.012, 1.841, 24.419], [1.613, 0.91, 25.024], [1.496, 0.848, 21.747], [-1.639, 4.682, 17.192], [-1.749, 4.76, 19.072], [-0.021, 3.758, 19.797], [-0.002, 3.87, 16.771], [-1.637, 4.658, 22.44], [-1.648, 4.656, 24.387], [-0.028, 3.735, 25.016], [-0.124, 3.654, 21.957], [3.221, 1.837, 17.168], [3.222, 1.86, 19.148], [4.864, 0.936, 19.775], [4.686, 0.832, 16.489], [3.23, 1.877, 22.412], [3.223, 1.873, 24.559], [4.825, 0.928, 25.073], [4.971, 1.004, 21.654], [1.633, 4.677, 17.211], [1.747, 4.747, 19.111], [3.248, 3.757, 19.718], [3.222, 3.721, 16.53], [1.658, 4.664, 22.459], [1.622, 4.653, 24.599], [3.235, 3.727, 25.094], [3.381, 3.809, 21.601], [0.003, 1.852, 27.611], [0.002, 1.722, 29.746], [1.65, 0.905, 30.156], [1.732, 0.855, 26.91], [-1.629, 4.672, 27.561], [-1.743, 4.733, 29.457], [0.004, 3.792, 30.205], [-0.02, 3.866, 26.931], [3.222, 1.851, 27.566], [3.226, 1.867, 29.507], [4.809, 0.901, 30.153], [4.716, 0.873, 26.943], [1.616, 4.672, 27.534], [1.743, 4.73, 29.441], [3.226, 3.737, 30.12], [3.235, 3.721, 26.99]]}, "run_times": ["r²SCAN+rVV10 relaxation of the 32-atom cell in our DFT code, 2 runs (32 atoms): 10 to 15 s each on 16 vCPUs (AMD EPYC).", "HSE06 levels of the 32-atom cell in our DFT code, 2 runs (32 atoms): 24 to 32 s each on 16 vCPUs (AMD EPYC, Intel Xeon).", "r²SCAN+rVV10 relaxation of a random cell of 256 atoms in our DFT code, 18 runs (256 atoms): 114 to 511 s each on 32 vCPUs (AMD EPYC, Intel Xeon).", "HSE06 levels of a random cell of 256 atoms in our DFT code, 6 runs (256 atoms): 87 to 468 s each on 32 vCPUs (AMD EPYC, Intel Xeon).", "HSE06 levels of a random cell of 256 atoms in our DFT code, 6 runs (256 atoms): 12 to 25 s each on one H100.", "HSE06 levels of a random cell of 256 atoms in our DFT code, 6 runs (256 atoms): 11 to 19 s each on one H200."]}